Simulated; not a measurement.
{"formula": "Rb2Se5", "space_group": "P2_12_12_1", "property": "surface energy and band edges", "of": {"face": "(0 0 1)", "termination": "Se, with RbSe at 0.77 Å beneath it as cut"}, "method": {"name": "r²SCAN+rVV10 on a slab, with HSE06 for the band edges that are marked so", "program": "dft", "known_error": "In our tests on ten faces, ionisation energies were on average 0.4 eV off in HSE06 and 0.8 in r²SCAN, and up to 1.1 and 1.7 too low (MgO), and seven faces' affinities 0.3 and 0.4 eV off on average, and up to 0.9 and 1.2; the surface energy is untested."}, "notes": ["The cut breaks 12.3 Rb–Se (3.39 to 3.66 Å) bonds per nm², for the two new faces together.", "The slab is bare and stoichiometric. A learned potential (PET-OMat) chose its cut and starting positions, from which r²SCAN+rVV10 relaxed it, with its middle held. A reconstruction may have been missed."], "caution": "The crystal's structure or ground state is in some doubt; see the notes after the results.", "structure": {"cell": {"a": 6.813, "b": 7.134, "c": 18.022}, "sites": [["Rb", "4a", 0.0895, 0.2448, 0.1595], ["Rb", "4a", 0.1143, 0.4152, 0.5101], ["Se", "4a", 0.0371, 0.624, 0.7958], ["Se", "4a", 0.0742, 0.747, 0.163], ["Se", "4a", 0.0781, 0.361, 0.8752], ["Se", "4a", 0.0975, 0.9212, 0.5158], ["Se", "4a", 0.2476, 0.8587, 0.8473]], "relaxed_in": "r²SCAN+rVV10", "starting_structure": "a measured one from the Crystallography Open Database", "slab": {"atoms": 56, "thickness_A": 36.0, "surface_cell": {"a": 6.81, "b": 7.13, "gamma": 90.0}}}, "values": {"surface_energy_J_per_m2": 0.23, "ionisation_energy_eV": 4.72, "electron_affinity_eV": 3.64, "ionisation_energy_hse06_eV": 5.03, "electron_affinity_hse06_eV": 3.38, "gap_at_face_eV": 1.08, "tensile_surface_stress_averaged_over_directions_N_per_m": 0.1, "outer_atoms_move_out_from_slab_middle_A": {"Se": -0.04}}, "ground_state": {"method": "r²SCAN+rVV10", "program": "dft", "energy_above_hull_meV_per_atom": 0, "magnetic_order": "none"}, "notes_on_the_results": {"notes": ["Another cut of this face gives 0.3 J/m².", "The remaining notes are on the crystal's structure and ground state.", "At its size, the gap in r²SCAN+rVV10 is typically 20 to 40% too narrow, by our tests, and can be under half the real one."]}, "run_times": {"this_property": ["The learned potential PET-OMat, first guess at the structure, which DFT may not use (28 atoms): 15 s on 4 vCPUs (Intel Xeon).", "The learned potential PET-OMat, screening and relaxations of candidate slabs, 3 runs (at most 128 atoms): from 2.6 min (1 face) to 9.7 min (13 faces) on 16 vCPUs, summing to 15 min.", "r²SCAN+rVV10 relaxation in a fixed cell, 7 runs (cell with vacuum): from 30 s (28 atoms, 9 k-points, 8 steps) to 3.1 min (56 atoms, 3 k-points, 23 steps) on 16 vCPUs, summing to 11 min.", "r²SCAN+rVV10 relaxation in a fixed cell (56 atoms, 3 k-points, cell with vacuum, 12 steps): 6.0 min on 4 vCPUs (Intel Xeon 6975P-C).", "r²SCAN+rVV10 relaxation in a fixed cell (56 atoms, 3 k-points, cell with vacuum, 9 steps): 6 s on one H100 GPU.", "r²SCAN+rVV10 single point, 9 runs (cell with vacuum): from 14 s (28 atoms, 9 k-points) to 3.0 min (84 atoms, 8 k-points) on 16 vCPUs, summing to 8.1 min.", "r²SCAN+rVV10 single point, 7 runs: from 43 s (28 atoms, 18 k-points) to 5.4 min (56 atoms, 6 k-points, cell with vacuum) on 4 vCPUs, summing to 13 min.", "r²SCAN+rVV10 single point with band energies, 5 runs: from 23 s (28 atoms, 18 k-points, bands at 1 k-point) to 7.2 min (84 atoms, 8 k-points, bands at 10 k-points, cell with vacuum) on 16 vCPUs (Intel Xeon), summing to 18 min.", "r²SCAN+rVV10 single point with band energies (28 atoms, 12 k-points, bands at 1 k-point): 52 s on 4 vCPUs (Intel Xeon).", "HSE06 single point with band energies (28 atoms, 12 k-points, bands at 4 k-points): 3.5 min on 32 vCPUs (Intel Xeon).", "HSE06 single point, 4 runs (cell with vacuum): from 37 s (28 atoms, 4 k-points) to 5.4 min (56 atoms, 3 k-points) on 16 vCPUs, summing to 8.8 min.", "Together these used 20 vCPU-hours and 6 s of an H100.", "These runs were for 5 cuts of its faces together."]}}